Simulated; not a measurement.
{"subject": "Diffusion of one Co adatom on Cu(100) with Pt in a quarter of its top layer", "series": ["Adatoms on Cu(100) with Pt in a quarter of its top layer, in which the adatom changes", "Co adatoms on Cu(100), with a solute in a quarter of its top layer, in which the solute changes"], "substrate": "The cell has Cu₇₆Pt₄ and one adatom, in 10.07 × 10.07 Å at 90°, and is 22.6 Å high. It was cut from the fcc crystal (a = 3.561 Å in r²SCAN+rVV10), with close-packed rows along x, and its lowest 32 atoms are held. The added element's arrangement is a chosen model, p(2×2), and wasn't compared with others, such as mixed, clustered or misfitted ones. The clean slab was relaxed in each semilocal method, also from one random shake, which found nothing lower by over 0.02 eV. No other reconstruction was tried, whatever the real face does.", "method": {"r²SCAN+rVV10": "Plane-wave PAW in the DFT code, with a cutoff of 570 eV (the middle of a smooth one), 3 × 3 k-points centred on Γ, Gaussian smearing of 0.15 eV extrapolated to zero, and a dipole correction. Spin is collinear, with a free moment. Each site and saddle is converged to 0.03 eV/Å on DFT's own forces, and each saddle's DFT curvature along its path is negative or nearly zero, unless a doubt says otherwise. Forces had an SCF tolerance of 1e-6 eV an atom, which is looser than the default. Each energy had the default, and the program's search for lower electronic states.", "PBEsol": "Converged in the same way at its own lattice constant (+0.1%), with a cutoff of 420 eV. Its points began at r²SCAN+rVV10's, and it had no search of its own for other sites or paths.", "RPBE": "Converged in the same way at its own lattice constant (+3.2%), with a cutoff of 420 eV. Its points began at r²SCAN+rVV10's, and it had no search of its own for other sites or paths.", "search": "The learned potential PET-OMat-S v1.0.0, corrected to this case's 26 r²SCAN+rVV10 points, proposed the structures. From 9 unlike places it found 1 site and traced 2 paths between sites, and 5 exchanges with one surface atom, of which DFT followed the lowest if it came within about 0.6 eV of the hops. Every energy here is DFT's, but which sites a saddle joins, and the stability of each point in other directions, rest on that corrected potential.", "left_out": "The energies have no zero-point or thermal part, and no spin–orbit coupling. The cell is neutral, and the surface has no defects but those named."}, "known_errors": ["No measurement on a strained, capped, alloyed or partly covered metal was compared. Against 87 measured barriers on flat faces, mostly of metals, r²SCAN+rVV10's median error is 26% (0.08 eV), more often too high than too low, which misses our mark of 20%. Between cases that share an adatom or a substrate and differ by over 0.1 eV, it has the right order in 169 of 186 pairs, with a mean error of 47% of the mean difference. The measurements have errors too, and those of different laboratories sometimes differ severalfold. On the 67 that all three have, the median errors are 25% in r²SCAN+rVV10, 26% in PBEsol and 19% in RPBE.", "Against 26 measured adsorption energies of metal atoms, nearly all on metals, r²SCAN+rVV10's median error is 26% (0.53 eV; always guessing the measured median gives 15%), and it binds too strongly in 21. That misses our mark of 10%.", "A harder search from other starts, begun on another potential, was made for 24 random cases of this sort. It changed none of 31 barriers by over 0.03 eV, and 2 more had a value in only one of the searches. Rearranged structures are only met by chance, and it met one over 0.1 eV below the usual search's lowest in 1 of those cases. In one its lowest site was 1.6 eV (20%) higher.", "In 15 random cases on flat metals, two more layers with a finer k-mesh and more vacuum changed barriers by a mean of 0.01 eV (2% of their mean size) and at most 0.03 eV, and adsorption energies by a mean of 0.04 eV (1% or less of their mean size) and at most 0.14 eV. In 1 case the larger cell gave no barrier. In one more the two cells' lowest sites were unlike structures, 2.8 eV apart.", "In 11 random cases on flat metals, a wider cell changed barriers by a mean of 0.01 eV (3% of their mean size) and at most 0.07 eV, and adsorption energies by a mean of 0.04 eV (1% of their mean size) and at most 0.11 eV. In one more the two cells' lowest sites were unlike structures, 1.1 eV apart."], "meanings": "An adsorption energy is from the clean slab and the free atom, and is negative where the atom binds. A barrier for hopping is the highest saddle on the lowest route that was found from the adatom's lowest site to a copy of it, less that site's energy. A structure counts as rearranged, and not as a site, if an atom of the slab has left its place, or if the adatom lies over 2 Å below where it would touch the slab from above (by covalent radii). In an exchange the adatom takes a surface atom's place, and that atom becomes the adatom. Its barrier also counts from the lowest site.", "energies_eV": {"barrier for hopping, in the easiest direction": {"r²SCAN+rVV10": 0.654, "PBEsol": 0.8, "RPBE": 0.677}, "barrier for exchange with a surface atom": {"r²SCAN+rVV10": 0.987, "PBEsol": 0.939, "RPBE": 0.768}, "adsorption energy": {"r²SCAN+rVV10": -3.611, "PBEsol": -3.92, "RPBE": -2.819}}, "agreement_between_methods": ["The barrier for hopping spans 0.146 eV among these 3 methods, or 21% of their mean size.", "The adsorption energy spans 1.101 eV among these 3 methods, or 32% of their mean size.", "Of the easiest hop and exchange, the easiest hop is lower in r²SCAN+rVV10, PBEsol and RPBE.", "They agree on the sign of each energy that more than one of them gives."], "rates_per_second": {"about": "At 25, 100, 250 and 400 °C, for crossing one copy of that saddle from the site that its barrier counts from, by transition-state theory with no tunnelling or recrossing. Every method takes r²SCAN+rVV10's prefactors, which treat the adatom alone, on a held slab, as a quantum harmonic oscillator. The prefactors haven't been checked against measurements, and an error of 0.1 eV in a barrier changes a rate 49-fold at 25 °C and 5.6-fold at 400 °C.", "hopping, in the easiest direction": {"prefactor": "3.8e12, 3.8e12, 3.8e12, 3.8e12 (from vibrations of 3.6, 4.3 and 5.8 THz at the site, and 4.0 and 6.0 THz across the saddle)", "r²SCAN+rVV10": "3.4e1, 5.6e3, 1.9e6, 4.8e7", "PBEsol": "1.1e-1, 6.0e1, 7.4e4, 3.9e6", "RPBE": "1.4e1, 2.7e3, 1.1e6, 3.2e7", "fastest_over_slowest": "2.9e2, 94, 25, 12"}, "exchange with a surface atom": {"prefactor": "3.8e12, 3.8e12, 3.8e12, 3.8e12 (assumed to be that for hopping in the easiest direction, so these rates may be tenfold off or more)", "r²SCAN+rVV10": "7.9e-5, 1.8e-1, 1.2e3, 1.5e5", "PBEsol": "5.1e-4, 7.9e-1, 3.4e3, 3.5e5", "RPBE": "4.0e-1, 1.6e2, 1.5e5, 6.7e6", "fastest_over_slowest": "5.0e3, 9.1e2, 1.3e2, 44"}}, "routes_in_r²SCAN+rVV10": {"barrier for hopping, in the easiest direction": "Routes of this height span the whole plane. On the corrected potential one of them has 2 moves, of 2.6 and 2.4 Å, and advances by (0.0, 5.0) Å.", "barrier for exchange with a surface atom": "On the corrected potential the Cu atom that is pushed out ends 3.6 Å from where the adatom was."}, "sites_and_saddles_in_r²SCAN+rVV10": {"lowest site": {"place": "a fourfold hollow", "nearest_neighbours_A": "1 Cu at 2.41, 1 Cu at 2.43, 1 Cu at 2.44, 1 Pt at 2.45", "height_over_the_clean_slab's_outermost_atom_A": 1.61, "most_displaced_atom_of_the_slab": "Cu, by 0.05 Å", "adatom's_Bader_charge_e": 0.29, "adatom's_Hirshfeld_moment_muB": 2.18, "cell's_moment_muB": 2.26, "change_in_the_work_function_eV": -0.37, "atoms_around_the_adatom_A": "Co 0.00 0.00 0.00; Cu -1.24 1.24 -1.65; Cu -1.24 -1.34 -1.61; Cu 1.34 1.24 -1.61; Pt 1.33 -1.32 -1.57; Cu 0.04 -0.04 -3.43"}, "saddle of the hop": {"energy_over_the_lowest_site_eV": 0.654, "place": "a bridge", "nearest_neighbours_A": "1 Cu at 2.27, 1 Cu at 2.33", "height_over_the_clean_slab's_outermost_atom_A": 1.69, "most_displaced_atom_of_the_slab": "Cu, by 0.24 Å", "adatom's_Bader_charge_e": 0.3, "adatom's_Hirshfeld_moment_muB": 2.14, "cell's_moment_muB": 2.14, "change_in_the_work_function_eV": -0.43, "adatom's_rough_share_of_the_motion_along_the_path": 0.91, "atoms_around_the_adatom_A": "Co 0.00 0.00 0.00; Cu 0.00 -1.24 -1.90; Cu 0.00 1.45 -1.82; Pt -2.47 -1.07 -1.61; Pt 2.48 -1.07 -1.61; Cu 2.48 1.43 -1.64; Cu -2.49 1.44 -1.64; Cu -1.27 0.16 -3.54; Cu 1.27 0.16 -3.54; Cu 0.00 -3.68 -1.77"}, "saddle of the exchange": {"energy_over_the_lowest_site_eV": 0.987, "nearest_neighbours_A": "1 Cu at 2.32, 1 Cu at 2.35, 1 Pt at 2.38, 1 Cu at 2.57", "height_over_the_clean_slab's_outermost_atom_A": 1.2, "most_displaced_atom_of_the_slab": "Cu, by 1.66 Å, with its neighbours 1 Cu at 2.29, 1 Co at 2.35, 1 Pt at 2.40, 1 Cu at 2.55 Å", "adatom's_Bader_charge_e": 0.32, "adatom's_Hirshfeld_moment_muB": 2.17, "cell's_moment_muB": 2.31, "change_in_the_work_function_eV": -0.17, "adatom's_rough_share_of_the_motion_along_the_path": 0.35, "atoms_around_the_adatom_A": "Co 0.00 0.00 0.00; Cu -1.71 -0.88 -1.30; Cu 1.85 -1.46 -0.05; Pt 1.02 1.81 -1.18; Cu -1.55 1.69 -1.17; Cu -0.30 0.44 -2.94; Pt 0.81 -3.31 -1.18; Cu -0.38 -2.03 -3.02; Cu 2.22 0.54 -3.02; Cu 3.57 -0.60 -1.29; Cu -1.67 -3.34 -1.22; Cu 2.13 -1.93 -2.93; Cu 3.50 1.86 -1.22; Cu -2.82 0.49 -3.04"}, "end of the exchange": {"nearest_neighbours_A": "1 Cu at 2.44, 1 Pt at 2.50, 1 Cu at 2.51, 1 Pt at 2.54, 3 Cu at 2.57, 1 Cu at 2.58, 1 Cu at 2.61", "height_over_the_clean_slab's_outermost_atom_A": 0.05, "most_displaced_atom_of_the_slab": "Cu, by 2.46 Å, with its neighbours 1 Cu at 2.39, 1 Cu at 2.41, 1 Co at 2.44, 1 Pt at 2.47 Å", "place": "in the place of the atom that it pushed out", "adatom's_Bader_charge_e": 0.34, "adatom's_Hirshfeld_moment_muB": 1.97, "cell's_moment_muB": 2.11, "change_in_the_work_function_eV": -0.27, "atoms_around_the_adatom_A": "Co 0.00 0.00 0.00; Cu 1.38 -1.24 1.58; Pt -0.01 2.50 -0.04; Cu -2.51 -0.01 -0.10; Pt 0.02 -2.54 -0.02; Cu 1.27 1.22 -1.87; Cu 2.57 -0.01 -0.08; Cu -1.26 1.23 -1.88; Cu -1.25 -1.26 -1.87; Cu 1.29 -1.28 -1.87; Cu 2.51 2.49 -0.06; Cu -2.52 2.49 -0.07; Cu -2.49 -2.53 -0.07; Cu 2.57 -2.57 -0.05; Cu 0.01 -0.03 -3.66"}}, "clean_surface": {"work_function_eV": {"r²SCAN+rVV10": 4.97, "PBEsol": 5.01, "RPBE": 4.68}, "top_layer's_d_band_centre_from_the_Fermi_level_eV": {"r²SCAN+rVV10": {"Cu": -2.41, "Pt": -2.5}}}, "free_atom": {"moment_muB": {"r²SCAN+rVV10": 3.0, "PBEsol": 3.0, "RPBE": 3.0}}, "run_times": ["r²SCAN+rVV10 relaxation of a bulk metal in the DFT code (1 atoms): 8 s on 8 vCPUs (AMD EPYC).", "r²SCAN+rVV10 relaxation of a clean slab (80 atoms): 589 s on 16 vCPUs (AMD EPYC).", "search for sites and paths on the learned potential PET-OMat-S v1.0.0 (81 atoms): 235 s on 8 vCPUs (AMD EPYC).", "r²SCAN+rVV10 single points that steer the search in the DFT code, 7 runs (81 atoms): 626 to 1,609 s each on 16 vCPUs (AMD EPYC, AMD EPYC 9755, Intel Xeon).", "search for sites and paths on the learned potential PET-OMat-S v1.0.0, corrected to the DFT points so far, 4 runs (81 atoms): 188 to 319 s each on 8 vCPUs (AMD EPYC, Intel Xeon).", "r²SCAN+rVV10 points that settle a minimum, and its search for lower states, in the DFT code, 2 runs (81 atoms): 1,018 to 2,233 s each on 16 vCPUs (AMD EPYC, Intel Xeon).", "r²SCAN+rVV10 points that settle a saddle, and its search for lower states, in the DFT code, 4 runs (81 atoms): 1,476 to 4,562 s each on 16 vCPUs (AMD EPYC, Intel Xeon).", "r²SCAN+rVV10 single point of a clean slab, with the search for lower states, in the DFT code (80 atoms): 975 s on 16 vCPUs (Intel Xeon).", "r²SCAN+rVV10 states of a free atom in the DFT code (1 atoms): 275 s on 8 vCPUs (AMD EPYC).", "r²SCAN+rVV10 single points for the adatom's vibrations in the DFT code, 2 runs (81 atoms): 2,000 to 2,167 s each on 16 vCPUs (AMD EPYC, Intel Xeon 6975P-C).", "PBEsol relaxation of a bulk metal in the DFT code (1 atoms): 7 s on 8 vCPUs (AMD EPYC).", "PBEsol relaxation of a clean slab, 2 runs (80 atoms): 19 to 314 s each on 16 vCPUs (AMD EPYC, Intel Xeon).", "PBEsol single point of a clean slab, with the search for lower states, in the DFT code (80 atoms): 501 s on 16 vCPUs (AMD EPYC).", "PBEsol states of a free atom in the DFT code (1 atoms): 26 s on 8 vCPUs (AMD EPYC).", "PBEsol points that settle a minimum, and its search for lower states, in the DFT code (81 atoms): 898 s on 16 vCPUs (Intel Xeon).", "PBEsol points that settle a saddle, and its search for lower states, in the DFT code, 3 runs (81 atoms): 531 to 1,029 s each on 16 vCPUs (AMD EPYC, Intel Xeon).", "RPBE relaxation of a bulk metal in the DFT code (1 atoms): 6 s on 8 vCPUs (AMD EPYC).", "RPBE relaxation of a clean slab, 2 runs (80 atoms): 35 to 230 s each on 16 vCPUs (AMD EPYC).", "RPBE single point of a clean slab, with the search for lower states, in the DFT code (80 atoms): 553 s on 16 vCPUs (Intel Xeon).", "RPBE states of a free atom in the DFT code (1 atoms): 30 s on 8 vCPUs (AMD EPYC).", "RPBE points that settle a minimum, and its search for lower states, in the DFT code (81 atoms): 3,113 s on 16 vCPUs (Intel Xeon).", "RPBE points that settle a saddle, and its search for lower states, in the DFT code, 3 runs (81 atoms): 520 to 890 s each on 16 vCPUs (AMD EPYC, Intel Xeon)."]}